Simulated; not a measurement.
{"fragment": "BH2I", "formula": "BH2I", "face": "Mo(111)", "about": "Part of a network of reactions for the thermal atomic layer deposition of Mo on itself. The slab was cut from the crystal at rev-vdW-DF2's lattice (a = 3.149 Å), and is 9.7 Å thick, with its lowest 50% of atoms held. In rev-vdW-DF2 its surface energy is 8% above that of the lowest face that was tried, (110). In rev-vdW-DF2's tests of this slab with Cl, CO and an adatom, a finer k-mesh than the energies' moved an energy of adsorption by up to 0.03 eV (1.5%), a wider cell (where the site was the same) by 0.010 eV (0.6%), and more held layers by 0.06 eV (3.7%), where the percentages are of those energies' mean size.", "method": "Plane-wave PAW DFT. rev-vdW-DF2 made the structures and vibrations, from starts that learned potentials proposed, and r²SCAN+rVV10, optB88-vdW and RPBE are single points on those structures. optB88-vdW is close kin to rev-vdW-DF2, so their agreement shows little, and RPBE has no dispersion, so it binds large fragments too weakly. A star marks what is adsorbed. Each fragment is alone in its cell on a clean face, where a film that grows is crowded and rough. Energies are electronic, with no zero-point energy unless they say so. The slab is Mo84, with its lowest 42 atoms held, in a cell of 1.20 nm² by 27.5 Å, with a dipole correction. Its k-mesh is 2×2 shifted for structures and 3×3 shifted for energies, which are extrapolated from a Gaussian smearing of 0.2 eV. Each energy had a search for lower electronic states. rev-vdW-DF2's also tested for a magnet, and the other methods have spin only where it found one. Free molecules and solids were relaxed in rev-vdW-DF2 too, in cells and meshes of their own, and each method has one cutoff for them and the slab. Atoms count as bonded within 1.22 times the sum of their covalent radii plus 0.1 Å, and hollows of different stacking aren't told apart. Wavenumbers are with the slab held still, so by the reduced mass the stretch of a bond to one of its atoms is too low, by up to about half where that atom is much the lighter.", "search": "The learned potential PET-MAD relaxed 40 starts, which were made by docking it at random sites. It then tried 16 changes to the lowest. Another learned potential relaxed 96 more starts. DFT relaxed 5 of the proposed structures. Its state came from none of those searches' starts, but from a second search or a saddle's descent.", "known_errors": ["Against 9 binding energies of H, O and small molecules on Ru, Rh and Ir, derived from measurements, the mean absolute error was 0.33 eV (29% of the mean size) in rev-vdW-DF2, 0.49 (43%) in r²SCAN+rVV10, 0.33 (29%) in optB88-vdW and 0.29 (25%) in RPBE. In rev-vdW-DF2, all of them were too strong. RPBE's error is mostly that of NH₃ and two alkanes, which it binds too weakly or not at all. In rev-vdW-DF2, 7 differences between them of over 0.2 eV (0.61 on average) were 25% off, and 100% had the right sign. So rev-vdW-DF2 missed our pass mark (0.2 eV and 25%, with differences under 50% off and 85% right in sign). Trends between faces are barely tested. No measured case had a halogen, a precursor or a large ligand, or was on Mo or a compound.", "A random 75 early fragments were searched again, about three times as hard and from another seed. In rev-vdW-DF2 that found a state over 0.1 eV lower (3% of a mean formation energy) in 6 of them, by at most 0.8 eV. The larger ones among them had had about 50 to 65 starts on PET-MAD, where later ones have 112."], "first_starts_that_became_something_else_on_PET-MAD": {"BH2* + I*": 39}, "adsorption_energy_eV": {"reaction": "BH2I(g) → BH2I*", "rev-vdW-DF2": -0.64, "r²SCAN+rVV10": -0.72, "optB88-vdW": -0.67, "RPBE": -0.13, "range": "0.59 eV, 109% of their mean size (0.08 eV without RPBE)", "signs": "agree"}, "formation_energy_eV": {"reaction": "BH3(g) + HI(g) → BH2I* + H2(g)", "rev-vdW-DF2": -1.35, "r²SCAN+rVV10": -1.42, "optB88-vdW": -1.37, "RPBE": -0.8, "range": "0.62 eV, 50% of their mean size (0.07 eV without RPBE)", "signs": "agree"}, "desorption": {"about": "Whole, by detailed balance with an ideal gas, assuming that every collision sticks with no barrier, on 15 sites a nm². It may react sooner. The adsorbate's atoms vibrate harmonically on a rigid slab, with imaginary modes and those under 50 cm⁻¹ raised to that, which understates the entropy of what is loosely bound.", "°C": [200, 300, 400], "rev-vdW-DF2_zero_point_change_on_adsorbing_eV": 0.02, "free_energy_of_adsorption_at_10_Pa_eV": {"rev-vdW-DF2": [0.49, 0.72, 0.93], "r²SCAN+rVV10": [0.42, 0.64, 0.86], "optB88-vdW": [0.46, 0.69, 0.9]}, "log10_rate_constant_per_s": {"rev-vdW-DF2": [9.1, 10.1, 10.8], "r²SCAN+rVV10": [8.3, 9.4, 10.2], "optB88-vdW": [8.8, 9.8, 10.5], "range": [0.8, 0.7, 0.6]}, "unbound_at_this_structure_or_too_weakly_bound_for_a_rate_in": ["RPBE"]}, "in_rev-vdW-DF2": {"bonded": "I to 1 Mo", "bonds_to_the_slab_Å": {"I4–Mo(s)": [2.9]}, "own_bonds_Å": {"B1–H2": 1.19, "B1–H3": 1.19, "B1–I4": 2.14}, "bader_charge_e": -0.08, "bader_charges_e": {"B1": 1.39, "H2": -0.58, "H3": -0.58, "I4": -0.3}, "work_function_eV": {"clean": 4.27, "with_it": 4.03}, "d_band_centre_of_the_bonded_atoms_when_clean_eV": -0.09, "largest_move_of_a_slab_atom_Å": 0.06, "wavenumbers_cm-1": "15 24 45 72 96 188 532 704 803 1089 2559 2697", "structure_Å": "B1 0.00 0.00 4.13; H2 -0.45 1.07 3.84; H3 0.41 -0.36 5.19; I4 0.14 -1.44 2.55; Mo(s) -0.71 -0.25 0.04"}, "doubts": ["Some of these results are doubtful; see the notes after them."], "notes_on_the_results": {"doubts": ["In DFT 4 of its 5 starts didn't stay whole, and the lowest of those became BH2* + I*, so this minimum may be a high and short-lived one, whose energy is no guide to how strongly the face binds it."]}, "run_times": ["a search for a fragment's poses with the learned potential PET-MAD (88 atoms): 235 s on 16 vCPUs (Intel Xeon).", "relaxations with a learned potential, and not DFT (88 atoms): 17 s on one shared H100.", "rev-vdW-DF2 relaxation of a slab, 6 runs (84 to 88 atoms): 71 to 1,532 s each on 16 vCPUs (AMD EPYC, Intel Xeon).", "rev-vdW-DF2 single point on a slab, with a search for lower electronic states, 3 runs (84 to 88 atoms): 73 to 595 s each on 16 vCPUs (AMD EPYC, Intel Xeon).", "r²SCAN+rVV10 single point on a slab, with a search for lower electronic states, 2 runs (84 to 88 atoms): 220 to 285 s each on 16 vCPUs (AMD EPYC).", "optB88-vdW single point on a slab, with a search for lower electronic states, 2 runs (84 to 88 atoms): 70 to 86 s each on 16 vCPUs (AMD EPYC, Intel Xeon).", "RPBE single point on a slab, with a search for lower electronic states, 2 runs (84 to 88 atoms): 80 to 115 s each on 16 vCPUs (AMD EPYC).", "rev-vdW-DF2 force constants of an adsorbate by finite differences in the DFT code (88 atoms): 594 s on 16 vCPUs (AMD EPYC)."]}